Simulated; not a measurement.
{"formula": "Rb2K2Sb2O5", "space_group": "Cm", "property": "orbital make-up of the electronic states", "method": {"name": "r²SCAN, with Löwdin's projections of the states", "program": "our DFT code", "known_error": "In our tests on 61 crystals, our DFT code and VASP agreed within 0.05 eV on a centre and 1 point on a share nine times in ten, but another choice of orbitals often changes a share by 10 to 60% of itself, and typically moves a centre by 0.1 eV, or by 0.3 for an early metal's d and 0.7 for a metal's p."}, "notes": ["Our DFT code projects the states on free atoms' orbitals, made orthogonal by Löwdin's method, and our own script averages over energy, so counts and shares are approximate.", "A shell's centre is the mean energy of the middle 80% of its filled states, over all its element's atoms, and its marks are the means around their 10% and 90% points. Its count includes its share of the bonds, so a formally empty shell has one too.", "What a shell has below the lowest energy that is counted, as in the 2s bands of N, O and F, is left out, so its count can be short.", "Energies are from the valence-band top, and states are counted down to −12 eV, or −17 for Rb 4p, K 3p and Sb 5s. A shell may have gaps between its marks, so its centre is a mean and needn't be a level. Weight in a distant band can pull a mark far out, and the centre too.", "The shares of the highest filled and the lowest empty state are means over any states that are degenerate with them. Those within 0.3 eV can differ, since a flatter band nearby can outweigh that state.", "The rest of the states lies in shells that aren't named, such as most elements' outer s, or in no orbital, as between the atoms. At the lowest empty state it is so large that the named shells are a poor description. Most metals' empty p shells aren't projected on, so their neighbours' counts and shares take in part of that weight.", "These states are calculated without spin–orbit coupling, which would split Rb 4p and Sb 5p.", "The remaining notes are on the crystal's structure and ground state.", "The gap in r²SCAN is typically 20 to 30% too narrow, by our tests."], "structure": {"cell": {"a": 9.935, "b": 6.543, "c": 7.689, "beta": 97.77}, "sites": [["Rb", "2a", 0, 0, 0], ["Rb", "2a", 0.3282, 0, 0.3594], ["K", "2a", -0.003, 0, 0.5054], ["K", "2a", 0.6607, 0, 0.6454], ["Sb", "2a", 0.3579, 0, 0.8433], ["Sb", "2a", 0.6617, 0, 0.1909], ["O", "2a", 0.5545, 0, 0.9512], ["O", "4b", 0.0803, 0.2756, 0.2969], ["O", "4b", 0.3745, 0.2265, 0.6907]], "relaxed_in": "r²SCAN", "starting_structure": "a calculated one from the Open Quantum Materials Database"}, "values": {"filled_shells": {"Rb 4p": {"electrons_per_atom": 6.0, "centre_eV": -9.88, "lower_mark_eV": -10.2, "upper_mark_eV": -9.6}, "K 3p": {"electrons_per_atom": 6.0, "centre_eV": -12.54, "lower_mark_eV": -12.8, "upper_mark_eV": -12.4}, "Sb 5s": {"electrons_per_atom": 1.3, "centre_eV": -6.21, "lower_mark_eV": -8.1, "upper_mark_eV": -0.5}, "Sb 5p": {"electrons_per_atom": 1.8, "centre_eV": -2.78, "lower_mark_eV": -4.8, "upper_mark_eV": -0.5}, "O 2p": {"electrons_per_atom": 5.1, "centre_eV": -1.77, "lower_mark_eV": -4.5, "upper_mark_eV": -0.5}}, "shares_within_0.3_eV_of_the_valence_band_top_percent": {"O 2p": 65, "Sb 5p": 15, "Sb 5s": 11, "the rest": 8}, "shares_within_0.3_eV_of_the_conduction_band_bottom_percent": {"Sb 5p": 44, "O 2p": 17, "Sb 5s": 1, "the rest": 38}, "shares_of_the_highest_filled_state_percent": {"O 2p": 64, "Sb 5p": 17, "Sb 5s": 13, "the rest": 7}, "shares_of_the_lowest_empty_state_percent": {"Sb 5p": 42, "O 2p": 16, "the rest": 42}}, "ground_state": {"method": "r²SCAN", "program": "our DFT code", "energy_above_hull_meV_per_atom": 14, "magnetic_order": "none"}, "notes_on_the_results": {"notes": ["The highest energy at which Rb 4p holds most of the states is −9.56 eV, and the next band begins 1.35 eV above that. The highest energy at which K 3p holds most of the states is −12.36 eV, and the next band begins 2.05 eV above that."]}, "run_times": {"this_property": ["Our DFT code, r²SCAN single point with density of states (11 atoms, 100 k-points, 800-point k-mesh for the density of states): 69 s on 16 vCPUs (Intel Xeon)."]}}